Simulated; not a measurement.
{"material": "amorphous SiO₂/largely crystalline HfO₂ with an oxide layer of Tm", "family": "dipole layers between amorphous silica and largely crystalline hafnia", "design": {"dopant": "Tm", "codopant": null, "share": 50}, "added_cations_1e14_per_cm2": {"Tm": 7.26}, "method": "Learned potentials made this structure. NEP89 quenched the two films, and PET-MAD relaxed them, and then, with every mass set to 25 u, melted the middle of the stack at 5000 K, held it at 3200 K for 4.5 ps, cooled it to 1400 K in 9 ps and then to 100 K, and relaxed it. r²SCAN in our DFT code at 500 eV (PAW, Γ point, dipole correction) then relaxed it for up to 12 steps, towards 0.12 eV/Å. Atoms tagged 0 stayed where the potentials put them, and those tagged 2 moved as one body. The undoped stacks' and crystalline oxides' values were calculated beforehand in our DFT code, with the same PAW files. A threshold shift is the vacuum step of a blank, which is the same stack with a layer of HfO₂, less this stack's. The learned potential is poor for open 4f shells, so it melted Lu in place of Tm, and only the DFT relaxation tells the two apart. There Tm is trivalent, with its 4f electrons held in the core, so their levels are left out of the gap.", "check_against_measurements": "This method missed its check: for six elements, differences between mean shifts were 0.32 V off, where 0.25 was allowed and predicting no change gives 0.44. That supports a large change's direction, and not its size. The other quantities are unchecked. No measured shift was compared for Tm.", "limits": "There is no silicon channel, gate metal or fixed charge, and the layer was put at the interface by hand. The potentials have no explicit long-range electrostatics. PET-MAD's energies favour large dipoles more than r²SCAN's do, so it probably exaggerates differences between layers. The slab's free faces can set its gap. The melt's height is fixed by an assumed volume for each oxide, which the added thickness mostly repeats.", "note": "This is one small glass. Its step scatters from glass to glass by 0.6 to 1.2 V, depending on the layer, so only the mean of many is a prediction. A state's shares are as our DFT code divides it among the atoms, and another division would give other shares.", "caution": "Some of these results are doubtful; see the notes after them.", "zero_of_the_shifts": "The blank only adds HfO₂ to HfO₂, which should shift nothing, yet its vacuum step lies 0.26 ± 0.05 V from that of the stack with no layer, for an unknown cause. So the zero of these shifts is unsure by about that much, and those from the blank were mostly more negative than the measured ones.", "threshold_shift_of_all_cells_V": {"mean": -0.266, "standard_error": 0.083, "cells": 126, "mean_from_the_stack_with_no_layer": -0.01}, "r2SCAN": {"vacuum_step_hafnia_less_silica_eV": 1.242, "slab_gap_eV": 2.0, "highest_filled_state_shares": {"O": 0.94, "Si": 0.0, "Hf": 0.03, "Tm": 0.02}, "lowest_empty_state_shares": {"O": 0.59, "Si": 0.4, "Hf": 0.0, "Tm": 0.0}, "threshold_shift_V": -2.126, "largest_force_left_eV_per_angstrom": 1.732, "dopants": {"Tm": {"effective_coordination_number": 5.2, "oxygen_bond_angstrom": 2.205, "share_of_its_oxygens_on_Si": 0.41, "share_of_its_oxygens_on_Hf": 0.71}}, "Si_O_Si_bridges": 40, "oxygens_on_one_Si": 14, "O_O_bonds": 0}, "structure_from_the_learned_potentials": {"cell_angstrom": [10.5, 10.5, 29.0], "elements": "O Si O O O O Si O O O Si O O Si O O Si Si Si O O Si O O O Si Si O Si O O O Si O O Si Si O O Si O Si O Si O O O O Si Si O O Si O O Si O O Si O O O O O O O Si O O O Si O O O Hf O O O O O Hf O O Hf O O Hf O O O Hf O O O Hf O O O Hf O Hf O O O O O O O O O O O Hf O O Hf Hf Hf O O Hf O O Hf Hf Hf Hf Hf Hf Hf O O O Hf Hf Hf O O O O O O Hf O O Tm O Tm O O Tm O O O O Tm O Tm O O Tm Tm Tm O", "tags": "01001000101100110111010010110011010010011000100000010010000101110110111111221222111211221221211221211122211212222211212222212122211111112111121211111111111111111111", "positions_angstrom": [[7.891, 5.193, 6.372], [9.192, 2.153, 10.826], [6.822, 0.282, 8.102], [1.609, 0.13, 8.053], [9.681, 5.837, 13.911], [0.536, 1.276, 5.931], [8.693, 3.921, 7.036], [8.406, 7.182, 8.074], [2.52, 8.26, 9.529], [0.491, 7.145, 7.966], [8.588, 4.977, 10.068], [8.0, 1.735, 9.796], [2.058, 3.404, 5.422], [9.74, 7.282, 9.012], [9.751, 6.158, 10.16], [7.022, 8.685, 9.831], [4.563, 2.6, 8.311], [2.917, 5.461, 11.875], [6.643, 3.409, 15.351], [7.27, 5.917, 10.351], [5.439, 8.671, 7.806], [1.4, 9.179, 10.427], [3.94, 5.146, 5.284], [1.858, 6.798, 5.693], [6.363, 4.688, 16.322], [4.308, 0.776, 5.982], [6.999, 7.478, 10.971], [2.108, 0.359, 10.221], [6.03, 9.64, 8.956], [7.02, 7.79, 5.899], [10.32, 3.165, 14.268], [1.986, 1.443, 14.236], [7.302, 1.797, 8.368], [10.405, 8.645, 9.814], [4.41, 7.724, 5.538], [0.564, 7.515, 6.37], [4.818, 7.465, 13.061], [9.622, 7.086, 5.742], [4.414, 2.258, 5.234], [9.499, 4.483, 14.723], [9.215, 1.353, 12.156], [1.221, 1.483, 8.855], [6.127, 2.892, 8.409], [3.434, 6.524, 6.02], [4.096, 6.006, 12.866], [3.928, 3.719, 7.356], [5.436, 10.142, 5.625], [4.317, 1.161, 7.574], [8.194, 6.815, 6.493], [3.628, 3.622, 5.768], [8.135, 2.38, 7.084], [8.172, 7.77, 12.046], [0.884, 2.815, 6.352], [3.536, 6.479, 7.63], [0.004, 1.856, 9.788], [1.424, 10.497, 6.431], [8.848, 4.271, 8.597], [2.868, 0.084, 5.694], [5.616, 8.594, 6.189], [8.957, 3.781, 11.07], [0.703, 9.109, 6.112], [5.515, 7.636, 11.558], [5.339, 2.77, 14.595], [4.838, 10.286, 9.867], [10.112, 3.799, 6.263], [3.792, 2.26, 9.707], [3.101, 6.842, 9.129], [1.507, 2.741, 7.868], [3.443, 5.763, 10.194], [1.34, 9.064, 11.982], [3.767, 0.818, 10.557], [2.851, 3.895, 12.05], [5.161, 0.763, 17.735], [9.91, 8.88, 13.927], [10.054, 0.513, 22.237], [8.306, 9.897, 21.95], [6.87, 7.566, 18.135], [6.554, 9.575, 23.762], [8.305, 7.173, 21.758], [8.301, 1.924, 21.751], [1.243, 1.834, 19.551], [7.182, 10.474, 14.234], [7.213, 2.045, 16.034], [4.803, 8.428, 23.339], [1.788, 9.035, 18.857], [4.47, 3.771, 18.777], [1.302, 8.429, 23.343], [1.302, 4.651, 21.953], [6.608, 8.473, 20.221], [4.803, 9.898, 21.947], [8.302, 3.175, 23.337], [6.58, 0.58, 20.09], [8.304, 4.648, 21.95], [3.043, 6.365, 19.999], [8.22, 7.134, 19.608], [3.054, 1.882, 23.706], [3.058, 7.134, 23.715], [3.785, 0.088, 15.571], [6.553, 5.762, 22.241], [9.815, 2.751, 18.675], [10.169, 4.707, 18.309], [3.012, 0.959, 20.07], [4.801, 4.65, 21.951], [6.55, 7.134, 23.71], [6.552, 1.883, 23.704], [1.578, 9.226, 16.173], [1.577, 6.287, 11.929], [4.799, 7.175, 21.755], [9.747, 8.118, 18.775], [4.801, 1.924, 21.75], [10.05, 1.881, 23.709], [1.302, 9.899, 21.95], [3.053, 0.513, 22.235], [1.3, 7.177, 21.76], [9.99, 0.732, 15.783], [6.322, 4.634, 18.42], [8.304, 8.427, 23.341], [2.945, 4.856, 17.964], [3.052, 9.575, 23.763], [1.3, 1.926, 21.753], [4.802, 3.175, 23.336], [10.055, 9.574, 23.766], [10.05, 7.132, 23.719], [2.902, 10.019, 17.501], [10.052, 5.765, 22.244], [1.135, 7.371, 19.556], [1.301, 3.177, 23.339], [6.555, 0.511, 22.235], [3.052, 5.765, 22.243], [8.391, 1.474, 19.426], [1.585, 3.772, 19.097], [1.789, 1.193, 17.7], [10.142, 0.682, 20.152], [5.708, 0.537, 15.735], [4.906, 7.276, 19.617], [6.401, 9.626, 18.495], [6.552, 4.323, 23.764], [6.386, 5.806, 20.11], [8.29, 7.955, 15.828], [4.709, 6.148, 17.818], [6.966, 2.928, 19.096], [10.052, 4.322, 23.766], [7.954, 8.652, 14.03], [3.051, 4.323, 23.766], [1.233, 6.104, 17.978], [10.364, 7.275, 12.558], [6.055, 9.234, 16.416], [2.203, 9.812, 14.174], [8.24, 10.486, 18.079], [3.961, 1.008, 12.093], [4.906, 1.888, 19.557], [9.875, 4.506, 16.328], [6.126, 7.404, 14.065], [2.535, 3.891, 16.353], [3.787, 8.574, 13.493], [9.887, 9.319, 16.759], [7.925, 3.861, 14.411], [6.288, 7.076, 16.218], [8.273, 5.404, 18.394], [4.398, 8.931, 18.637], [1.046, 2.332, 15.885], [8.808, 1.542, 14.281], [3.528, 2.557, 13.456], [10.068, 5.921, 20.128]]}, "structure_after_r2SCAN": {"cell_angstrom": [10.5, 10.5, 29.0], "elements": "O Si O O O O Si O O O Si O O Si O O Si Si Si O O Si O O O Si Si O Si O O O Si O O Si Si O O Si O Si O Si O O O O Si Si O O Si O O Si O O Si O O O O O O O Si O O O Si O O O Hf O O O O O Hf O O Hf O O Hf O O O Hf O O O Hf O O O Hf O Hf O O O O O O O O O O O Hf O O Hf Hf Hf O O Hf O O Hf Hf Hf Hf Hf Hf Hf O O O Hf Hf Hf O O O O O O Hf O O Tm O Tm O O Tm O O O O Tm O Tm O O Tm Tm Tm O", "tags": "01001000101100110111010010110011010010011000100000010010000101110110111111221222111211221221211221211122211212222211212222212122211111112111121211111111111111111111", "positions_angstrom": [[7.891, 5.193, 6.372], [9.212, 2.1, 10.751], [6.822, 0.282, 8.102], [1.609, 0.13, 8.053], [9.696, 5.508, 13.611], [0.536, 1.276, 5.931], [8.693, 3.921, 7.036], [8.406, 7.182, 8.074], [2.46, 8.247, 9.561], [0.491, 7.145, 7.966], [8.619, 4.929, 10.078], [7.934, 1.76, 9.809], [2.058, 3.404, 5.422], [9.74, 7.282, 9.012], [9.722, 6.174, 10.171], [6.994, 8.646, 9.818], [4.563, 2.6, 8.311], [2.53, 5.314, 11.712], [6.685, 3.041, 14.96], [7.255, 5.81, 10.245], [5.439, 8.671, 7.806], [1.308, 9.194, 10.4], [3.94, 5.146, 5.284], [1.858, 6.798, 5.693], [6.364, 4.312, 15.922], [4.308, 0.776, 5.982], [6.878, 7.339, 10.837], [2.049, 0.364, 10.217], [6.03, 9.64, 8.956], [7.02, 7.79, 5.899], [10.282, 2.777, 13.895], [1.952, 1.274, 14.169], [7.302, 1.797, 8.368], [10.331, 8.693, 9.718], [4.41, 7.724, 5.538], [0.564, 7.515, 6.37], [4.589, 7.187, 12.668], [9.622, 7.086, 5.742], [4.414, 2.258, 5.234], [9.472, 4.102, 14.318], [9.366, 1.075, 11.901], [1.221, 1.483, 8.855], [6.127, 2.892, 8.409], [3.434, 6.524, 6.02], [3.844, 5.735, 12.616], [3.928, 3.719, 7.356], [5.436, 10.142, 5.625], [4.317, 1.161, 7.574], [8.194, 6.815, 6.493], [3.628, 3.622, 5.768], [8.135, 2.38, 7.084], [7.913, 7.645, 12.047], [0.884, 2.815, 6.352], [3.536, 6.479, 7.63], [-0.07, 1.882, 9.634], [1.424, 10.497, 6.431], [8.848, 4.271, 8.597], [2.868, 0.084, 5.694], [5.616, 8.594, 6.189], [9.006, 3.721, 11.059], [0.703, 9.109, 6.112], [5.302, 7.306, 11.162], [5.322, 2.402, 14.319], [4.833, 10.302, 9.868], [10.112, 3.799, 6.263], [3.764, 2.253, 9.69], [2.956, 6.807, 9.104], [1.507, 2.741, 7.868], [3.034, 5.566, 10.042], [1.08, 9.082, 11.942], [3.746, 0.83, 10.591], [2.334, 3.772, 11.954], [5.241, 0.34, 17.276], [9.444, 8.907, 13.919], [10.027, 0.047, 21.749], [8.28, 9.431, 21.462], [6.772, 7.145, 17.689], [6.528, 9.109, 23.274], [8.278, 6.707, 21.27], [8.275, 1.457, 21.262], [1.22, 1.38, 19.097], [6.968, 10.418, 13.685], [7.278, 1.726, 15.698], [4.776, 7.961, 22.851], [1.82, 8.549, 18.434], [4.438, 3.316, 18.196], [1.276, 7.963, 22.854], [1.276, 4.184, 21.464], [6.572, 8.074, 19.741], [4.776, 9.432, 21.459], [8.276, 2.708, 22.848], [6.558, 0.123, 19.598], [8.277, 4.182, 21.462], [3.027, 5.892, 19.492], [8.189, 6.735, 19.124], [3.028, 1.416, 23.218], [3.031, 6.667, 23.227], [3.799, -0.398, 15.25], [6.527, 5.296, 21.753], [9.784, 2.344, 18.276], [10.132, 4.308, 17.893], [2.99, 0.478, 19.591], [4.774, 4.184, 21.463], [6.523, 6.668, 23.222], [6.526, 1.416, 23.216], [1.526, 8.806, 15.704], [1.367, 6.374, 11.856], [4.773, 6.708, 21.267], [9.734, 7.656, 18.294], [4.774, 1.458, 21.262], [10.023, 1.415, 23.221], [1.276, 9.433, 21.462], [3.026, 0.047, 21.747], [1.273, 6.71, 21.272], [10.005, 0.431, 15.606], [6.33, 4.159, 18.015], [8.278, 7.96, 22.853], [2.958, 4.48, 17.389], [3.025, 9.109, 23.274], [1.273, 1.46, 21.264], [4.775, 2.708, 22.848], [10.028, 9.107, 23.278], [10.024, 6.665, 23.23], [2.85, 9.548, 17.058], [10.026, 5.298, 21.756], [1.127, 6.908, 19.103], [1.275, 2.71, 22.85], [6.528, 0.045, 21.746], [3.025, 5.298, 21.755], [8.378, 1.017, 18.976], [1.566, 3.26, 18.342], [1.782, 0.745, 17.28], [10.134, 0.221, 19.661], [5.663, 0.316, 15.266], [4.893, 6.882, 19.136], [6.43, 9.225, 17.964], [6.526, 3.856, 23.276], [6.323, 5.38, 19.629], [8.197, 7.26, 15.459], [4.633, 5.747, 17.325], [6.941, 2.487, 18.699], [10.026, 3.856, 23.278], [7.448, 8.467, 14.003], [3.024, 3.856, 23.278], [1.215, 5.665, 17.5], [10.109, 7.271, 12.583], [6.364, 8.927, 15.678], [2.217, 9.712, 13.834], [8.251, 10.036, 17.631], [3.851, 1.033, 12.122], [4.879, 1.454, 19.085], [9.87, 4.06, 15.93], [5.837, 7.065, 13.708], [2.659, 3.626, 15.628], [3.65, 8.418, 12.91], [9.854, 8.851, 16.212], [7.894, 3.539, 13.979], [6.158, 6.534, 15.831], [8.226, 4.996, 17.941], [4.439, 8.457, 17.951], [0.872, 2.094, 15.761], [8.88, 1.048, 13.975], [3.248, 2.75, 13.6], [10.048, 5.474, 19.656]]}, "notes_on_the_results": {"known_limit": "Where our DFT code holds a lanthanide's 4f shell in the core, it uses pslibrary's PAW files with an added f projector. That projector was set by agreement with VASP, so a repeat in VASP isn't wholly independent. "}, "run_times": ["melt and quench of 2 cells with the learned potential PET-MAD, 64 runs (164 atoms): 2,026 to 4,630 s each on 4 vCPUs (AMD EPYC, Intel Xeon).", "r²SCAN relaxation in our DFT code, 127 runs (164 atoms): 117 to 1,345 s each on 16 vCPUs (AMD EPYC, Intel Xeon).", "HSE06 single point in our DFT code, 4 runs (164 atoms): 503 to 930 s each on 16 vCPUs (AMD EPYC, Intel Xeon)."]}